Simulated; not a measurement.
{"formula": "Ag5BiF8", "space_group": "I-4m2", "property": "band gap", "method": {"name": "HSE06, without phonons or spin–orbit coupling, but for the values that name the coupling", "program": "dft", "known_error": "In our tests on 80 compounds of Cu or Ag, HSE06 missed the measured gap by 0.35 eV on average, and was usually too narrow."}, "notes": ["HSE06's band edges were sought on its k-mesh, at points where the ground state's bands lie at or near their edges, and where its own levels pointed to a narrower gap. So a place that symmetry doesn't fix is usually taken from those bands, and is only rough.", "The change that spin–orbit coupling makes to the gap is from HSE06 made self-consistent with it.", "Coordinates of k are in the reciprocal axes of the conventional cell."], "values": {"band_gap_eV": 3.06, "gap_type": "indirect", "valence_top_at": "zone-boundary point k = (1, 0, 0)", "conduction_bottom_at": "near k = (0, 0, 0.17)", "least_direct_gap_eV": 3.53, "least_direct_gap_at": "near k = (0, 0, 0.4)", "band_gap_with_spin_orbit_eV": 3.01, "least_direct_gap_with_spin_orbit_eV": 3.44}, "structure": {"cell": {"a": 7.478, "c": 7.419}, "sites": [["Ag", "2a", 0, 0, 0], ["Ag", "8i", 0.249, 0, 0.328], ["Bi", "2c", 0, 0.5, 0.25], ["F", "8i", 0.2051, 0, 0.6539], ["F", "8i", 0.3168, 0, 0.0143]], "relaxed_in": "r²SCAN", "starting_structure": "a calculated one from the Alexandria database"}, "ground_state": {"method": "r²SCAN", "program": "dft", "energy_above_hull_meV_per_atom": 7, "band_gap_eV": 1.84, "band_gap_with_spin_orbit_eV": 1.79, "magnetic_order": "none"}, "notes_on_the_results": {"notes": ["The remaining notes are on the crystal's structure and ground state.", "Another structure of this formula, one built by analogy with a form of TlAg₅F₈, in space group I-4, lies 6 meV per atom below the crystal."]}, "run_times": {"this_property": ["HSE06 single point with band energies, 2 runs (14 atoms): 27 s (3×3×3 k-mesh, bands at 4 k-points) and 40 s (45 k-points, bands at 5 k-points) on 16 vCPUs (AMD EPYC).", "HSE06+SOC single point with band energies (14 atoms, 3×3×3 k-mesh, bands at 4 k-points): 5.0 min on 16 vCPUs (AMD EPYC).", "Together these used 97 vCPU-minutes."]}}